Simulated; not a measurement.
{"formula": "Ba2Al2Sb3", "space_group": "C2/m", "property": "Bader charges", "method": {"name": "r²SCAN+rVV10, with Bader's analysis of the density", "program": "our DFT code", "known_error": "In our tests on over 100 crystals, our DFT code's and VASP's mean charges of an element differed by 0.01 e in the median, and by about 0.3 e at most, in perchlorates, where our DFT code's match a calculation with all the electrons."}, "notes": ["Sites are numbered by element in the order of the structure's list, and are given only where an element's atoms differ by 0.05 e or more.", "A Bader charge is not an oxidation state: in a salt it's usually smaller, and in an alloy it also counts how the atoms share the space.", "Our own script averages the atoms' charges, and gives any maximum of the density on a bond between two like atoms of a non-metal or metalloid to those atoms.", "Electrons between the atoms, as in an electride, count as an atom's unless the density has a maximum there.", "The values leave out spin–orbit coupling."], "structure": {"cell": {"a": 17.322, "b": 4.631, "c": 13.981, "beta": 124.26}, "sites": [["Ba", "4i", 0.1004, 0, 0.466], ["Ba", "4i", 0.2421, 0, 0.8511], ["Al", "4i", 0.0937, 0, 0.1644], ["Al", "4i", 0.4578, 0, 0.191], ["Sb", "4i", 0.0932, 0, 0.9482], ["Sb", "4i", 0.3522, 0, 0.7015], ["Sb", "4i", 0.4123, 0, 0.3416]], "relaxed_in": "r²SCAN+rVV10", "starting_structure": "a calculated one from the Open Quantum Materials Database"}, "values": {"mean_charges_e": {"Ba": 1.29, "Al": 1.28, "Sb": -1.71}, "charges_of_unlike_sites_e": {"Ba1": 1.32, "Ba2": 1.26, "Al1": 1.15, "Al2": 1.42}, "mean_basin_volumes_Å3": {"Ba": 29.6, "Al": 14.9, "Sb": 47.6}}, "ground_state": {"method": "r²SCAN+rVV10", "program": "our DFT code", "energy_above_hull_meV_per_atom": 81, "magnetic_order": "none"}, "run_times": {"this_property": ["Our DFT code, r²SCAN+rVV10 single point with Bader charges (14 atoms, 225 k-points): 21 s on 16 vCPUs (AMD EPYC)."]}}